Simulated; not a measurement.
{"formula": "AgBSe2", "space_group": "I-42d", "property": "quasiparticle band gap", "method": {"name": "G₀W₀ from r²SCAN with the DFT code's correction for the incomplete basis, without phonons or spin–orbit coupling, but for the values that name the coupling", "program": "The DFT code, with the basis correction from", "known_error": "In our tests on 29 compounds of Ag, G₀W₀ from r²SCAN with the basis correction and the self-energy's diagonal alone missed 16 measured band gaps by 0.2 eV on average (by 7% in the median) and by 0.4 at worst, and was too wide in 4 and too narrow in 12. It lay from 0.27 eV below to 0.70 eV above the 13 measured optical gaps, which excitons can lower, and differed from them by 9% in the median. Spin–orbit coupling was included in those tests."}, "notes": ["For the gap with spin–orbit coupling, each band edge is moved as the coupling moves it in r²SCAN."], "values": {"band_gap_eV": 2.91, "gap_type": "direct", "valence_top_at": "Γ", "conduction_bottom_at": "Γ", "least_direct_gap_eV": 2.91, "numerical_error_eV": 0.25, "quasiparticle_weight_at_valence_top": 0.78, "quasiparticle_weight_at_conduction_bottom": 0.8, "gap_between_the_same_states_in_r²SCAN_eV": 2.14, "gap_between_the_same_states_with_bare_exchange_eV": 8.9, "band_gap_with_spin_orbit_eV": 2.88, "least_direct_gap_with_spin_orbit_eV": 2.88}, "structure": {"cell": {"a": 5.79, "c": 9.119}, "sites": [["Ag", "4a", 0, 0, 0], ["B", "4b", 0, 0, 0.5], ["Se", "8d", 0.3302, 0.25, 0.125]], "relaxed_in": "r²SCAN", "starting_structure": "a calculated one from the Alexandria database"}, "ground_state": {"method": "r²SCAN", "program": "dft", "energy_above_hull_meV_per_atom": 54, "band_gap_eV": 2.14, "magnetic_order": "none"}, "notes_on_the_results": {"notes": ["On 32 k-points, with the screening and the empty bands cut off at 100 eV, G₀W₀'s gap is an unconverged 2.71 eV between the final edge states. Extrapolating the mesh, from 16 and 32 points, changes that by +0.04 eV. The DFT code's own correction for the incomplete basis, taken from two further runs on that finer mesh, one without it and one with it and with the program's own choice of bands and screening cutoff, changes it by +0.16 eV. The numerical error is about ±0.25 eV, mostly from the basis. The basis's share of that error isn't measured for this crystal, but is taken as 40% of the correction, and at least 0.25 eV.", "The compact d levels of Ag converge very slowly with the basis in GW, so where they form a band edge, the gap rests on the DFT code's correction for that basis, and may be off by a few tenths of an eV.", "As is usual, this G₀W₀ takes only the self-energy's diagonal, and linearises the quasiparticle equation. The weights Z are from the runs without the basis correction.", "The DFT code gives the quasiparticle levels and their correction for the basis, and our own scripts extrapolate them in k-points and interpolate them onto a denser mesh of k-points."]}, "run_times": {"this_property": ["G₀W₀@r²SCAN quasiparticle energies with their ground state, 2 runs (8 atoms, 401 bands, 100 eV screening cutoff): 14 s (16 k-points) and 28 s (32 k-points) on 4 vCPUs (Intel Xeon).", "r²SCAN single point with band energies, 2 runs (8 atoms, 75 k-points): 6 s (bands at 6 k-points) and 6 s (bands at 1 k-point) on 4 vCPUs (Intel Xeon).", "G₀W₀@r²SCAN quasiparticle energies without the basis correction, with their ground state (8 atoms, 32 k-points, 401 bands, 100 eV screening cutoff): 52 s on 4 vCPUs (Intel Xeon).", "G₀W₀@r²SCAN quasiparticle energies with the basis correction, with their ground state (8 atoms, 32 k-points, 277 bands, 101 eV screening cutoff): 49 s on 4 vCPUs (Intel Xeon).", "r²SCAN+SOC single point with band energies (8 atoms, 75 k-points, with a search for the band edges over many further k-points): 9 s on 16 vCPUs (AMD EPYC).", "Together these used 13 vCPU-minutes."]}}